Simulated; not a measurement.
{"formula": "Pd2Pt4Cu", "space_group": "C2/m", "property": "relaxed structure and formation energy", "method": {"name": "r²SCAN", "program": "dft", "known_error": "On alloys and other crystals with few anions or none in our tests, it missed measured formation enthalpies by 0.05 eV per atom and volumes by 1.5% on average. Its competing phases and elements may have used any of our builds. Put on one zero, their energies agreed within 0.13 meV per atom in nine of ten, but about one magnetic run in fifty ended in another state."}, "notes": ["A learned potential took the relaxation's first steps, and DFT finished it. No distortion of lower symmetry was looked for, except any that an order of spins or orbitals brings, so the crystal may be unstable against one.", "The values with spin–orbit coupling rest on a further run, with no atom moved. All the others leave it out.", "The hull is built from a list of measured and predicted phases of these elements, in the same method. Most of those were relaxed by a learned potential and then loosely by DFT, which in a few left the potential's cell as it was.", "In our tests the cohesive energies of 22 transition metals missed by 0.4 eV per atom on average, and a compound carries its elements' errors in proportion.", "The states at the Fermi level are averaged over about 0.1 eV.", "A label such as Pt1 counts that element's sites, in the structure's order.", "The formation energy is relative to fcc Pd (ferromagnetic in r²SCAN, unlike the real metal; the moments lower that metal by about 10 meV per Pd atom), fcc Pt and fcc Cu.", "Our list of phases has no other structure of this formula, so none was compared."], "structure": {"cell": {"a": 8.693, "b": 3.897, "c": 6.137, "beta": 98.56}, "sites": [["Pd", "4i", 0.2864, 0, 0.864], ["Pt", "4i", 0.1439, 0, 0.4229], ["Pt", "4i", 0.4323, 0, 0.283], ["Cu", "2a", 0, 0, 0]], "relaxed_in": "r²SCAN", "before_relaxation": {"source": "a calculated one from the Alexandria database", "space_group": "C2/m", "cell": {"a": 8.775, "b": 3.936, "c": 6.208, "beta": 98.53}, "sites": [["Pd", "4i", 0.2862, 0, 0.863], ["Pt", "4i", 0.1435, 0, 0.4232], ["Pt", "4i", 0.4317, 0, 0.2831], ["Cu", "2a", 0, 0, 0]]}}, "values": {"formation_energy_eV_per_atom": -0.06, "energy_above_hull_meV_per_atom": 37, "cohesive_energy_eV_per_atom": 5.03, "band_gap_eV": 0.0, "states_at_fermi_level_per_eV_per_atom": 1.26, "unenhanced_sommerfeld_coefficient_mJ_per_K2_per_mol_of_atoms": 2.96, "density_g_per_cm3": 17.07, "volume_Å3_per_atom": 14.69, "magnetic_order": "none", "formation_energy_with_spin_orbit_eV_per_atom": -0.062, "band_gap_with_spin_orbit_eV": 0.0, "states_at_fermi_level_with_spin_orbit_per_eV_per_atom": 1.2, "dimensions_of_bonding": 3, "is_polar": false, "nearest_neighbours_Å": {"Pd–Pt": 2.69, "Pt–Cu": 2.71}, "neighbours": {"Pd": "7 Pt at 2.69 to 2.80 Å, 2 Pd at 2.70 Å and 3 Cu (2 at 2.73 and 1 at 2.74 Å) [cuboctahedron]", "Pt1": "1 Cu at 2.71 Å, 8 Pt at 2.73 to 2.80 Å and 3 Pd (2 at 2.75 and 1 at 2.80 Å) [cuboctahedron]", "Pt2": "4 Pd (1 at 2.69, 1 at 2.73 and 2 at 2.78 Å), 6 Pt at 2.73 to 2.80 Å and 2 Cu at 2.73 Å [cuboctahedron]", "Cu": "6 Pt (2 at 2.71 and 4 at 2.73 Å) and 6 Pd (4 at 2.73 and 2 at 2.74 Å) [cuboctahedron]"}, "shortest_distances_of_other_pairs_Å": {"Cu–Cu": 3.9}, "lowest_mixture_of_other_formulas": [{"formula": "Pd2Pt5Cu", "space_group": "I4/mmm", "share_of_atoms": 0.667, "formation_energy_eV_per_atom": -0.095, "structure_is_from": "Alexandria"}, {"formula": "Pd5Pt2Cu", "space_group": "Immm", "share_of_atoms": 0.191, "formation_energy_eV_per_atom": -0.067, "structure_is_by_analogy": true}, {"formula": "Pt3Cu", "space_group": "Cmmm", "share_of_atoms": 0.143, "formation_energy_eV_per_atom": -0.141, "structure_is_from": "Alexandria"}], "energy_above_that_mixture_meV_per_atom": 37}, "notes_on_the_results": {"notes": ["No lower state came from starting with parallel or opposed spins."]}, "run_times": {"relaxation_and_ground_state": ["The learned potential PET-MAD, first guess at the structure, which DFT may not use (7 atoms): 15 s on 4 vCPUs (AMD EPYC).", "r²SCAN single point, 13 runs (7 atoms): from 13 s (100 k-points, spin-polarised) to 32 s (320 k-points, spin-polarised, light settings) on 4 vCPUs (AMD EPYC), summing to 4.9 min.", "r²SCAN single point, 4 runs (14 atoms, spin-polarised, light settings): from 15 s (160 k-points) to 21 s (180 k-points) on 16 vCPUs (AMD EPYC), summing to 70 s.", "r²SCAN relaxation, 2 runs (7 atoms): 12 s (400 k-points, 6 steps) and 13 s (864 k-points, 4 steps) on 16 vCPUs (AMD EPYC).", "r²SCAN single point with band energies (7 atoms, 480 k-points, bands at 593 k-points): 13 s on 16 vCPUs (AMD EPYC).", "r²SCAN single point with density of states (7 atoms, 240 k-points, 1,920-point k-mesh for the density of states): 11 s on 16 vCPUs (AMD EPYC).", "r²SCAN+SOC single point with density of states (7 atoms, 240 k-points, 1,920-point k-mesh for the density of states): 30 s on 16 vCPUs (AMD EPYC).", "Together these used 60 vCPU-minutes."]}}